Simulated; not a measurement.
{"formula": "ZnO", "space_group": "P6_3mc", "property": "relaxed structure and ground state", "method": {"name": "PBE+D3", "program": "dft", "in_general": "The crystal is relaxed with density functional theory in a plane-wave PAW code, using PBE+D3, with spin. That is PBE, a GGA functional, with the D3(BJ) correction for dispersion forces. DFT starts from a learned potential's guess (PET-MAD or PET-OMat) where that lies near the starting structure, and from the starting structure too where the guess goes far. A few collinear magnetic orders are tried wherever a moment survives, and the relaxation keeps the starting symmetry unless such an order lowers it. All this is at 0 K, for perfectly ordered crystals, without zero-point energy, spin–orbit coupling or a Hubbard U."}, "values": {"volume_Å3_per_atom": 12.05, "density_g_per_cm3": 5.61, "formation_energy_eV_per_atom": -1.433, "band_gap_eV": 0.78, "least_direct_gap_eV": 0.78, "magnetic_order": "none"}, "structure": {"cell": {"a": 3.255, "c": 5.255}, "sites": [["Zn", "2b", "1/3", "2/3", 0], ["O", "2b", "1/3", "2/3", 0.3789]], "relaxed_in": "PBE+D3", "starting_structure": "a measured one from the Crystallography Open Database", "before_relaxation": {"space_group": "P6_3mc", "cell": {"a": 3.249, "c": 5.206}, "sites": [["Zn", "2b", "1/3", "2/3", 0], ["O", "2b", "1/3", "2/3", 0.379]]}}, "measured": ["Measured at 298 K: a = 3.249 Å and c = 5.206 Å (Schreyer et al., Journal of Applied Crystallography, 2014; COD 2300450). The relaxed volume is 1.3% larger. In the measured cell, the relaxed fractional coordinates put every atom within 0.01 Å of its measured place."], "notes_on_the_results": {"notes": ["Relaxed ZnO: space group P6_3mc, 4 atoms in the primitive cell, 12.05 Å³ per atom, 5.61 g/cm³", "Neighbours: Zn has 4 O (3 at 1.98 and 1 at 1.99 Å) [ZnO₄ tetrahedron]. O has 4 Zn (3 at 1.98 and 1 at 1.99 Å). The shortest Zn–Zn distance is 3.23 Å.", "Formation energy: −1.433 eV per atom, from hcp Zn (space group P6_3/mmc) and O₂ molecules.", "Magnetism: no moments survive from a start with parallel spins.", "Band gap (PBE+D3): 0.78 eV, direct, at Γ."]}, "run_times": {"this_calculation": ["PBE+D3 single point, 3 runs (4 atoms): from 2 s (245 k-points, spin-polarised) to 2 s (1,008 k-points) on 4 vCPUs (Intel Xeon), summing to 6 s.", "PBE+D3 relaxation (4 atoms, 486 k-points, 5 steps): 5 s on 4 vCPUs (Intel Xeon).", "PBE+D3 single point with band energies, 2 runs (4 atoms, 600 k-points): 2 s (bands at 3 k-points) and 4 s (bands at 188 k-points) on 4 vCPUs (Intel Xeon).", "s-dftd3, D3 dispersion energies at several volumes (4 atoms): 1 s on 4 vCPUs (AMD EPYC).", "Together these used 72 vCPU-seconds."]}}